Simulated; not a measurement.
{"formula": "Zr2Ti3Ru", "space_group": "R-3m", "property": "optical response and colour of a metal", "method": {"name": "r²SCAN", "program": "dft", "known_error": "In our tests on 21 metals, its reflectance near 633 nm missed the measured one by 4 percentage points in the median, but by 19 to 28 in copper, TiN and AuAl₂, and in an earlier test by 38 in VN."}, "notes": ["The spectrum is that of independent particles, without local fields or spin–orbit coupling. The free electrons' damping isn't calculated, but taken as 0.1 eV. The transitions between bands are smeared by 0.1 eV, and their lifetimes, which would smooth peaks and dips, are left out.", "A reflectance is a flat surface's at normal incidence, and the colour is that of its mirror reflection in daylight. They and ε are means over polarisations. The film is free-standing and has that mean ε, and the sunlight is AM1.5G. The sphere is far smaller than the wavelength, and a value for a range is a mean over photon energy. The dip is the lowest clear local minimum from 390 to 750 nm, and its place is only rough.", "The lowest plasmon is taken as the first energy at which ε₁ rises through zero with an ε₂ under 2, or under 5 if that zero is sharp. The strongest peak of energy loss can lie far higher. Over 8 eV ε₁ often grazes zero, so the plasmon can be many eV wide, and another zero could have counted. Its energy hasn't been tested against measurement."], "structure": {"cell": {"a": 5.656, "c": 11.835}, "sites": [["Zr", "6c", 0, 0, 0.376], ["Ti", "9d", 0.5, 0, 0.5], ["Ru", "3a", 0, 0, 0]], "relaxed_in": "r²SCAN", "starting_structure": "a guess, made by putting other elements into another crystal's structure, and relaxing or resizing it with learned potentials"}, "values": {"unscreened_plasma_energy_of_free_electrons_eV": 2.85, "least_unscreened_plasma_energy_over_polarisations_eV": 2.67, "polarisation_of_plasmon_and_onset": "along c", "lowest_plasmon_eV": 10.53, "interband_onset_eV": null, "reflectance_percent": {"450 nm": 57, "550 nm": 60, "633 nm": 56, "650 nm": 56}, "permittivity_at_633_nm": {"ε1": 5.4, "ε2": 27}, "dip_in_reflectance": {"wavelength_nm": 650, "reflectance_percent": 55}, "interband_ε2": {"0.5 eV": 115, "0.75 eV": 68, "1 eV": 38, "1.25 eV": 32, "1.5 eV": 31, "2 eV": 27, "3 eV": 18, "5 eV": 10}, "colour_CIELAB": {"L*": 81, "a*": -4, "b*": 1, "C*": 4}, "sunlight_absorbed_by_an_opaque_piece_percent": 39, "daylight_through_a_10_nm_film_percent": 14, "width_of_hyperbolic_range_eV": 0.0, "absorption_of_a_small_sphere_in_water_um2_per_um3": {"400 to 700 nm": 11, "700 to 1350 nm": 4.6}, "mean_interband_ε2_from_800_to_2500_nm": 51}, "ground_state": {"method": "r²SCAN", "program": "dft", "energy_above_hull_meV_per_atom": 0, "magnetic_order": "none"}, "notes_on_the_results": {"notes": ["The free electrons' plasma energy is 2.85 eV (2.7 across c and 3.2 along c). The plasmon is given for light polarised along c, where the crystal conducts best. That polarisation's ε₁ first rises through zero at 1.08 eV, but with an ε₂ of 50 that is too damped to count as a plasmon. The lowest zero that is sharp, or has little loss, is the plasmon at 10.53 eV.", "For light polarised along c, the ε₂ of the transitions between bands is already over 1 at 0.3 eV, the lowest energy that is looked at, so no onset is given. A clear window, in which it stays under 1 just above the plasmon, is looked for only where the plasmon lies under 5 eV.", "At 633 nm, depending on the polarisation, it reflects 55% across c and 57% along c, a contrast of 2 points.", "The absorption of a small sphere of it in water has no strong, clear peak between 0.5 and 5 eV, but rises to 47 μm² per μm³ by 5 eV. The sphere's plasmon needs ε₁ near −3.5 and a small ε₂.", "From 1.08 eV to 1.22 eV, ε₁ is negative for one polarisation and positive for another, and that is the widest of several such stretches. But to count as hyperbolic it has to be larger in size than ε₂ in both, and no such range is 0.05 eV wide. Within that stretch it comes nearest at 1.16 eV, where ε is −3.9 + 26i across c and 0.35 + 47i along c."]}, "run_times": {"this_property": ["r²SCAN single point with independent-particle optics (6 atoms, 676 k-points, 338-point k-mesh for the optics, 102 bands, k·p interpolation between the k-points): 46 s on 4 vCPUs (AMD EPYC)."]}}